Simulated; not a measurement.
{"material": "amorphous Ta₅₄Nb₄₆ oxide", "family": "optical oxide films and glasses", "design": {"base": "Ta", "second": "Nb", "second_percent": 46, "third": null, "third_percent": 0, "fourth": null, "fourth_percent": 0}, "nominal_atomic_percent": {"Nb": 13.14, "O": 71.43, "Ta": 15.43}, "method": "The learned potential PET-MAD-S 1.6 cooled 6 melts of about 98 atoms (starting temperature 3800 to 4400 K) at 83 to 97 K/ps, with its pressure corrected to DFT's, to 45% of their starting temperature, and then to 300 K in a few ps. r²SCAN+rVV10 then relaxed each glass's atoms and volume at 0 K. Springs kept the hot anions from pairing. So fast a quench leaves more disorder than a real glass has, and the composition may really crystallise or unmix. VASP then calculated the cells in r²SCAN+rVV10 at one k-point, without spin. A cell counts as relaxed if no force is over 0.15 eV/Å. A learned potential proposes how the ions follow a strain or a field, and directions in which it slides are pinned. That can leave one cell's modulus a fifth too high. The moduli are Voigt's averages, an upper bound. Neighbours are counted within 1.32 times the cation's usual distance to its three nearest anions, and their means are over the cations. The mean bond length averages each kind of bond's median. The formation energy is from the elements' crystals and molecules, whose runs had their own cutoff and k-meshes, with no correction. The electrons' responses are plain r²SCAN's. The spectrum is of independent electrons on a finer mesh, with the empty bands raised by HSE06's shift. Tauc's line is fitted where α is 30,000 to 200,000 per cm, and no gap is given where it ends well below the cells' lowest transitions. The index is at 633 nm, from ε∞ in a finite field, with that spectrum's dispersion.", "check_against_measurements": {"summary": "Against measurements on dense films and bulk glasses of oxides and oxynitrides, this method's mean error, and its root-mean-square error in a change, were: density 1% low and 5% (45 cases); Young's modulus 18% low and 21% (29 cases); index 1% high and 3% (34 cases); dielectric constant κ 3% low and 37% (76 cases); Tauc gap 13% low and 23% (31 cases, and 1 with no value). Over amorphous materials of all sorts, they were 1% high and 2% for 50 bond lengths, and 1% high and 13% for 53 coordination numbers. No formation energy or thermal conductivity was compared.", "properties": {"density": {"bar": "met", "least_change_taken_as_resolved": "12%"}, "Young's modulus": {"bar": "missed, with an error in a change of 21% (23% among films), against a bar of 11% and 64% for predicting no change", "least_change_taken_as_resolved": "26%"}, "refractive index": {"bar": "missed, with an error in a change of 4.1% among films, against a bar of 3.5% and 19% for predicting no change", "least_change_taken_as_resolved": "7%"}, "dielectric constant κ": {"bar": "missed, with an error in a change of 37% (45% among films), against a bar of 15% and 90% for predicting no change", "least_change_taken_as_resolved": "57%"}, "Tauc gap": {"bar": "missed, with an error in a change of 23%, against a bar of 9% and 39% for predicting no change", "least_change_taken_as_resolved": "26%"}, "mean bond length": {"bar": "missed, with an error in a change of 2.7% among films, against a bar of 2% and 22% for predicting no change", "least_change_taken_as_resolved": "4%"}, "mean coordination number": {"bar": "missed, with an error in a change of 13% (15% among films), against a bar of 10% and 69% for predicting no change", "least_change_taken_as_resolved": "17%"}}}, "density_g_per_cm3": {"mean": 5.703, "standard_error": 0.101, "cells": 6}, "youngs_modulus_gpa": {"mean": 69.654, "standard_error": 3.902, "cells": 6}, "refractive_index": {"mean": 2.079, "standard_error": 0.027, "cells": 4}, "static_dielectric_constant": {"mean": 19.479, "standard_error": 1.334, "cells": 4}, "tauc_gap_ev": {"mean": 4.34, "standard_error": 0.06, "cells": 4}, "mean_coordination": {"mean": 5.571, "standard_error": 0.042, "cells": 6}, "mean_bond_length_angstrom": {"mean": 1.957, "standard_error": 0.004, "cells": 6}, "formation_energy_ev_per_atom": {"mean": -2.928, "standard_error": 0.004, "cells": 6}, "reuss_lower_bound_on_youngs_modulus_gpa": 53.959, "neighbours": {"Nb": {"O": {"number": 5.519, "median_distance_angstrom": 1.956}}, "O": {"Nb": {"number": 1.012, "median_distance_angstrom": 1.956}, "Ta": {"number": 1.217, "median_distance_angstrom": 1.958}}, "Ta": {"O": {"number": 5.615, "median_distance_angstrom": 1.958}}}, "spectrum": {"note": "Near and below the gap it includes the defect states that so fast a quench leaves.", "photon_energy_ev": [3.3, 3.8, 4.3, 4.8, 5.3, 5.8, 6.3, 6.8, 7.3], "epsilon_2": [0.0, 0.0, 0.032, 0.722, 2.711, 4.644, 5.366, 5.359, 4.953]}, "notes_on_the_results": {"remarks": ["HSE06's highest filled and lowest empty levels at Γ, which may be a defect's, lie 4.17, 4.44, 4.25, 4.31 eV apart in the cells. It puts the six levels on each side of the gap 1.06 eV further apart, on average, than r²SCAN does.", "Tauc's line is fitted to the cells' mean r²SCAN spectrum of independent electrons, raised by that much, where α is 30,000 to 200,000 cm⁻¹. α first reaches 10,000 cm⁻¹ at 4.50 eV and 100,000 cm⁻¹ at 4.95 eV.", "The cells' own indices are 2.154, 2.061, 2.032, 2.067, and those cells' mean density is 5.624 g/cm³."]}, "run_times": ["melt and quench on the learned potential PET-MAD-S 1.6, 5 runs (98 atoms): 6,275 to 10,199 s each on 4 vCPUs (AMD EPYC).", "r²SCAN+rVV10 relaxation in VASP, 6 runs (98 atoms): 433 to 1,455 s each on 16 vCPUs (AMD EPYC, Intel Xeon).", "r²SCAN response to a field in VASP, 4 runs (98 atoms): 1,919 to 2,686 s each on 16 vCPUs (AMD EPYC, Intel Xeon).", "r²SCAN+rVV10 force constants in VASP, 4 runs (98 atoms): 536 to 1,220 s each on 16 vCPUs (AMD EPYC, Intel Xeon).", "r²SCAN+rVV10 elastic constants in VASP, 6 runs (98 atoms): 798 to 1,574 s each on 16 vCPUs (AMD EPYC, Intel Xeon).", "HSE06 levels in VASP, 4 runs (98 atoms): 212 to 529 s each on 16 vCPUs (AMD EPYC, Intel Xeon).", "r²SCAN optical spectrum in VASP, 4 runs (98 atoms): 709 to 977 s each on 16 vCPUs (AMD EPYC).", "r²SCAN response to a field in VASP (again, by damped steps, as the Born charges had missed their sum rule) (98 atoms): 2,412 s on 16 vCPUs (Intel Xeon).", "melt and quench on the learned potential PET-MAD-S 1.6 (with VASP's single points, to correct its pressure) (98 atoms): 3,563 s on 4 vCPUs (Intel Xeon)."]}